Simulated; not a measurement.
{"formula": "Cu(CO)(HSO4)", "space_group": "P2_1/c", "property": "band gap", "method": {"name": "HSE06, without phonons or spin–orbit coupling, but for the values that name the coupling", "program": "dft", "known_error": "In our tests on crystals other than halides to which it gave 4 to 6 eV, HSE06 missed 14 measured band gaps by 0.4 eV on average, nearly always too narrow, and 28 edges of absorption by as much, either way."}, "notes": ["HSE06's band edges were sought on its k-mesh, at points where the ground state's bands lie at or near their edges, and where its own levels pointed to a narrower gap. So a place that symmetry doesn't fix is usually taken from those bands, and is only rough.", "Coordinates of k are in the reciprocal axes of the conventional cell.", "The remaining notes are on the crystal's structure and ground state.", "r²SCAN binds monovalent Cu in oxides too weakly against divalent Cu and the metal, by about 0.1 eV for each Cu atom in our test against measurement. So it makes Cu₂O unstable against CuO and Cu, though the real one is stable."], "values": {"band_gap_eV": 5.07, "gap_type": "indirect", "valence_top_at": "zone-boundary point k = (0.5, 0.5, 0)", "conduction_bottom_at": "zone-boundary point k = (0.5, 0, 0)", "least_direct_gap_eV": 5.25, "least_direct_gap_at": "near k = (0.5, 0.2, 0)", "band_gap_with_spin_orbit_eV": 5.05}, "structure": {"cell": {"a": 8.06, "b": 4.781, "c": 11.845, "beta": 96.59}, "sites": [["Cu", "4e", 0.2489, 0.2447, 0.4588], ["H", "4e", 0.3898, 0.6425, 0.2937], ["C", "4e", 0.084, 0.0642, 0.3803], ["S", "4e", 0.3794, 0.747, 0.1184], ["O", "4e", 0.0175, 0.0722, 0.6659], ["O", "4e", 0.2482, 0.608, 0.5464], ["O", "4e", 0.3278, 0.7216, 0.7403], ["O", "4e", 0.3889, 0.0507, 0.5929], ["O", "4e", 0.4553, 0.1186, 0.88]], "relaxed_in": "r²SCAN+rVV10", "starting_structure": "a calculated one from the Open Quantum Materials Database"}, "ground_state": {"method": "r²SCAN+rVV10", "program": "dft", "energy_above_hull_meV_per_atom": 146, "band_gap_eV": 3.64, "magnetic_order": "none"}, "notes_on_the_results": {"notes": ["The gap with spin–orbit coupling is HSE06's, less the 0.02 eV that the coupling takes from the gap in r²SCAN on this structure."]}, "run_times": {"this_property": ["HSE06 single point with band energies (36 atoms, 18 k-points, bands at 7 k-points): 34 s on 16 vCPUs (AMD EPYC).", "r²SCAN single point, 2 runs (36 atoms): 19 s (24 k-points) and 33 s (96 k-points) on 4 vCPUs (Intel Xeon).", "r²SCAN single point with band energies, 3 runs (36 atoms, 24 k-points): from 16 s (bands at 8 k-points) to 62 s (bands at 72 k-points) on 4 vCPUs (Intel Xeon 6975P-C), summing to 1.7 min.", "r²SCAN+SOC single point with band energies (36 atoms, 24 k-points, with a search for the band edges over many further k-points): 25 s on 16 vCPUs (AMD EPYC).", "Together these used 26 vCPU-minutes.", "Of these, the runs added for a study of the band edges with spin–orbit coupling (methods run: r²SCAN, r²SCAN+SOC) used 17 vCPU-minutes.", "A calculation may also rest on runs that weren't added for it."]}}